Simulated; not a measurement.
{"formula": "Pu2Cl3F", "space_group": "C2/m", "property": "band gap", "method": {"name": "HSE06, without phonons or spin–orbit coupling", "program": "dft", "known_error": "We have no test on such magnets, and in our tests on four magnetic dioxides of actinides HSE06 missed the measured gap by 0.3 eV on average."}, "notes": ["The least direct gap is taken within one spin.", "HSE06 with spin–orbit coupling isn't set up here for magnets.", "Spin–orbit coupling, which is left out, splits a partly filled f shell, and may change this gap markedly.", "Coordinates of k are in the reciprocal axes of the conventional cell.", "The remaining notes are on the crystal's structure and ground state.", "A partly filled 5f shell has several states in r²SCAN, and a calculation can end in one that is up to 0.1 eV per atom above the lowest, with another gap and another ranking of the magnetic orders. In our tests, r²SCAN's volumes for metals with moments on plutonium ran from 6% too small to 10% too large.", "The ground state's moments on plutonium are the spins alone, without the orbital moments that spin–orbit coupling brings. The real moments on plutonium, and their order, may be quite different, and in many such metals they vanish.", "DFT can miss strong correlation in the 5f bands of plutonium, so the real states at the Fermi level may be quite different.", "Without a U, r²SCAN+rVV10 can turn an insulating oxide or halide with moments into a metal.", "r²SCAN+rVV10 can give a metal moments that are too large, or that the real one lacks, and can choose the wrong order."], "caution": "Some of these results are doubtful; see the notes after them.", "values": {"band_gap_eV": 0.25, "gap_type": "indirect, but nearly direct", "valence_top_at": "Γ", "conduction_bottom_at": "zone-boundary point k = (0, 0, 0.5)", "least_direct_gap_eV": 0.26, "least_direct_gap_at": "Γ", "band_gap_with_spin_orbit_eV": null}, "structure": {"cell": {"a": 14.745, "b": 4.106, "c": 10.469, "beta": 111.17}, "sites": [["Pu", "4i", 0.0937, 0, 0.4494], ["Pu", "4i", 0.3573, 0, 0.1733], ["Cl", "4i", 0.1526, 0, 0.0192], ["Cl", "4i", 0.2739, 0, 0.3832], ["Cl", "4i", 0.4392, 0, 0.7568], ["F", "4i", 0.0888, 0, 0.6917]], "relaxed_in": "r²SCAN+rVV10", "starting_structure": "a calculated one from the Alexandria database"}, "ground_state": {"method": "r²SCAN+rVV10", "program": "dft", "energy_above_hull_meV_per_atom": 77, "band_gap_eV": 0.0, "band_gap_with_spin_orbit_eV": 0.0, "magnetic_order": "ferromagnetic", "kind_of_order_is_decided_in_this_method": false}, "notes_on_the_results": {"notes": ["Both edges belong to the majority spin.", "HSE06's state is the lower of two that were found with the d or f orbitals filled differently, by 5 meV per atom.", "The remaining notes are on the crystal's structure and ground state.", "The magnetic order is undecided, since the runs disagree on how the lowest states rank.", "The magnetic order is in doubt, since the runs that ranked the orders may have filled the orbitals differently.", "An earlier run with moments ended about 11 meV per atom below the ground state that is given, in a state of the electrons that the final runs didn't find again. So the crystal's energy is probably too high by about that, and the differences between its magnetic orders are in doubt.", "Spin–orbit coupling takes the ground state's density of states at the Fermi level from 0.81 to 1.18 per eV per atom. So large a change may come from a sharp peak, and is then unreliable."]}, "run_times": {"this_property": ["HSE06 single point with band energies (12 atoms, 60 k-points, bands at 6 k-points, spin-polarised): 91 min on 16 vCPUs (Intel Xeon).", "HSE06 single point with band energies, 2 runs (12 atoms, 60 k-points, spin-polarised): 7.6 min (bands at 6 k-points) and 9.1 min (bands at 7 k-points) on 32 vCPUs (AMD EPYC).", "PBEsol+U single point, 2 runs (12 atoms, 10 k-points, spin-polarised): 28 to 45 s each on 4 vCPUs (Intel Xeon).", "PBEsol+U search for the lowest filling of the orbitals (12 atoms, 10 k-points, spin-polarised, light settings): 43 s on 4 vCPUs (Intel Xeon).", "Together these used 33 vCPU-hours."]}}